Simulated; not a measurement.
{"formula": "Y7Pt2S2", "space_group": "Imm2", "property": "electric field gradients and quadrupole couplings", "method": {"name": "r²SCAN", "program": "dft", "known_error": "In our tests on 74 crystals, 83 quadrupole couplings of various elements lay typically 10% from the measured ones, and within 25% four times in five, though small ones can be far off."}, "notes": ["The gradients are for atoms at rest. Vzz is the tensor's principal value of largest size. A coupling is the size of eQVzz/h, for the isotope's tabulated quadrupole moment Q (Stone, IAEA, INDC(NDS)-0833, 2021). A site's number counts its element's sites in the structure's order.", "Spin–orbit coupling is left out, which can move the gradients at and beside Pt. In our tests it moved some heavy elements' by next to nothing, and Bi's in Bi₂Se₃ by over half."], "caution": "Some of these results are doubtful; see the notes after them.", "values": {"sites": {"Y1": {"Vzz_1e21_V_per_m2": 7.2, "asymmetry": 0.21}, "Y2": {"Vzz_1e21_V_per_m2": 4.96, "asymmetry": 0.51}, "Y3": {"Vzz_1e21_V_per_m2": 6.99, "asymmetry": 0.01}, "Y4": {"Vzz_1e21_V_per_m2": 2.01, "asymmetry": 0.3}, "Pt": {"Vzz_1e21_V_per_m2": null}, "S1": {"Vzz_1e21_V_per_m2": 1.9, "asymmetry": 0.75, "Vzz_axis": "along c", "isotope": "33S", "quadrupole_coupling_size_MHz": 3.19, "highest_NQR_line_MHz": 1.74}, "S2": {"Vzz_1e21_V_per_m2": -0.47, "asymmetry": 0.48, "Vzz_axis": "along c", "isotope": "33S", "quadrupole_coupling_size_MHz": 0.783, "highest_NQR_line_MHz": 0.406}}}, "structure": {"cell": {"a": 3.86, "b": 15.038, "c": 9.335}, "sites": [["Y", "2a", 0, 0, 0], ["Y", "4d", 0, 0.1183, 0.3872], ["Y", "4d", 0, 0.3169, 0.5987], ["Y", "4d", 0, 0.3706, 0.2359], ["Pt", "4d", 0, 0.2393, 0.8946], ["S", "2a", 0, 0, 0.6301], ["S", "2b", 0, 0.5, 0.7371]], "relaxed_in": "r²SCAN", "starting_structure": "a guess, made by putting other elements into a structure that a learned potential had relaxed, and scaling its cell"}, "ground_state": {"method": "r²SCAN", "program": "dft", "energy_above_hull_meV_per_atom": 70, "magnetic_order": "none"}, "notes_on_the_results": {"notes": ["In 10²¹ V/m², Vzz comes out as +23.7 (asymmetry 0.93) at Pt. That isn't given as a value, since it's what is left of large parts that cancel, on which our codes have disagreed.", "By Löwdin's projections, S1's p orbital along the axis of Vzz holds 1.58 electrons, and the two across it 1.61 each on average; S2's p orbital along the axis of Vzz holds 1.60 electrons, and the two across it 1.58 each on average. These counts move charge from anions to cations, so they compare only between sites with like neighbours, and to about 0.03 electron. In our tests an imbalance of under 0.2 electron followed the gradient poorly.", "At Y1, Y2, Y3 and Y4, a coarser mesh of k-points may change the gradient by up to a quarter, or by 0.04 × 10²¹ V/m² where it is small.", "Where the asymmetry is near 1, Vzz's sign and axis say little."]}, "run_times": {"this_property": ["r²SCAN single point with electric field gradients, 2 runs (11 atoms): 15 s (400 k-points) and 17 s (864 k-points) on 16 vCPUs (AMD EPYC).", "r²SCAN single point (11 atoms, 400 k-points): 17 s on 16 vCPUs (AMD EPYC).", "Together these used 13 vCPU-minutes."]}}